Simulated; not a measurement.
{"material": "amorphous SiO₂/largely crystalline HfO₂ with an oxide layer of 75% Ca and 25% P", "family": "dipole layers between amorphous silica and largely crystalline hafnia", "design": {"dopant": "P", "codopant": "Ca", "share": 75}, "added_cations_1e14_per_cm2": {"Ca": 5.44, "P": 1.81}, "method": "Learned potentials made this structure. NEP89 quenched the two films, and PET-MAD relaxed them, and then, with every mass set to 25 u, melted the middle of the stack at 5000 K, held it at 3200 K for 4.5 ps, cooled it to 1400 K in 9 ps and then to 100 K, and relaxed it. r²SCAN at 500 eV (PAW, Γ point, dipole correction) then relaxed it for up to 12 steps, towards 0.12 eV/Å. Atoms tagged 0 stayed where the potentials put them, and those tagged 2 moved as one body. The undoped stacks' and crystalline oxides' values were calculated beforehand in the DFT code, with the same PAW files. A threshold shift is the vacuum step of a blank, which is the same stack with a layer of HfO₂, less this stack's. In trials with P alone, no chain of bonds joined the silica to the hafnia in 3 of 16 cells. The shift of such a cell is that of two separate faces with the oxide between them, and not of a bonded gate stack.", "check_against_measurements": "This method missed its check: for six elements, differences between mean shifts were 0.32 V off, where 0.25 was allowed and predicting no change gives 0.44. That supports a large change's direction, and not its size. The other quantities are unchecked. No measured shift was compared for Ca. No measured shift was compared for P.", "limits": "There is no silicon channel, gate metal or fixed charge, and the layer was put at the interface by hand. The potentials have no explicit long-range electrostatics. PET-MAD's energies favour large dipoles more than r²SCAN's do, so it probably exaggerates differences between layers. The slab's free faces can set its gap. The melt's height is fixed by an assumed volume for each oxide, which the added thickness mostly repeats.", "note": "This is one small glass. Its step scatters from glass to glass by 0.6 to 1.2 V, depending on the layer, so only the mean of many is a prediction. A state's shares are as the DFT code divides it among the atoms, and another division would give other shares.", "zero_of_the_shifts": "The blank only adds HfO₂ to HfO₂, which should shift nothing, yet its vacuum step lies 0.26 ± 0.05 V from that of the stack with no layer, for an unknown cause. So the zero of these shifts is unsure by about that much, and those from the blank were mostly more negative than the measured ones.", "threshold_shift_of_all_cells_V": {"mean": -0.69, "standard_error": 0.088, "cells": 128, "mean_from_the_stack_with_no_layer": -0.425}, "r2SCAN": {"vacuum_step_hafnia_less_silica_eV": -1.048, "slab_gap_eV": 4.162, "highest_filled_state_shares": {"O": 0.95, "Si": 0.0, "Hf": 0.02, "P": 0.0, "Ca": 0.03}, "lowest_empty_state_shares": {"O": 0.4, "Si": 0.0, "Hf": 0.59, "P": 0.0, "Ca": 0.0}, "threshold_shift_V": -0.777, "largest_force_left_eV_per_angstrom": 0.103, "dopants": {"Ca": {"effective_coordination_number": 3.89, "oxygen_bond_angstrom": 2.312, "share_of_its_oxygens_on_Si": 0.38, "share_of_its_oxygens_on_Hf": 0.62}, "P": {"effective_coordination_number": 3.96, "oxygen_bond_angstrom": 1.544, "share_of_its_oxygens_on_Si": 0.0, "share_of_its_oxygens_on_Hf": 0.75}}, "Si_O_Si_bridges": 45, "oxygens_on_one_Si": 6, "O_O_bonds": 0}, "structure_from_the_learned_potentials": {"cell_angstrom": [10.5, 10.5, 29.0], "elements": "O Si O O O O O O Si Si O O O Si O O O Si O O Si O O O Si Si O Si Si Si Si O O O O O O Si Si O Si O Si O O O O O Si Si O O O Si O O O Si O O Si O Si O O Si Si O O O O O Hf O O O Hf O O O O O O O O O Hf O Hf O O O O O O O Hf O O O O O Hf O Hf O O O Hf O Hf Hf Hf O O O Hf O Hf Hf O O O Hf Hf O Hf O Hf O O Hf O O O Hf O Hf Hf Hf O Hf O O P O O O O O O O P O Ca O Ca O Ca Ca O Ca Ca", "tags": "1100001100011111010100011011000110001000100101011100010010010101011010002121112222112222121221221112211112122222121211112112212221221111121221111111111111111111111", "positions_angstrom": [[8.824, 6.909, 11.626], [0.732, 1.259, 9.33], [7.84, 9.416, 5.652], [8.157, 5.403, 7.441], [1.144, 0.239, 5.899], [3.814, 4.537, 5.639], [7.649, 8.802, 9.974], [6.734, 0.813, 9.718], [5.002, 1.686, 6.174], [2.759, 5.348, 6.602], [5.724, 2.92, 5.428], [3.394, 1.903, 11.802], [5.138, 9.133, 10.145], [2.615, 0.455, 11.72], [5.857, 2.436, 12.709], [2.936, 7.54, 10.412], [7.448, 3.324, 8.95], [8.417, 5.385, 11.335], [1.737, 1.59, 8.021], [1.638, 0.369, 12.999], [8.158, 5.497, 5.814], [0.932, 2.723, 5.701], [3.029, 6.828, 6.02], [9.026, 5.176, 9.797], [8.798, 8.471, 11.112], [9.995, 9.21, 8.704], [10.129, 8.397, 10.094], [0.142, 3.507, 11.566], [6.322, 9.556, 6.218], [4.019, 7.942, 6.636], [8.679, 4.283, 8.492], [5.336, 5.686, 9.939], [6.873, 5.244, 11.852], [1.177, 5.092, 6.501], [6.14, 9.698, 7.836], [0.122, 8.522, 5.656], [0.441, 2.668, 12.93], [4.744, 5.787, 8.498], [5.435, 4.437, 5.883], [9.903, 0.354, 8.754], [5.323, 5.703, 11.553], [5.652, 0.36, 5.558], [0.051, 3.935, 6.278], [4.349, 4.481, 12.1], [9.838, 3.474, 7.673], [5.156, 2.883, 10.125], [8.956, 8.503, 7.692], [1.717, 0.435, 10.346], [0.879, 1.45, 13.897], [6.22, 2.23, 9.099], [4.578, 7.365, 8.072], [5.369, 8.294, 5.804], [9.338, 4.465, 5.325], [4.088, 8.353, 11.107], [8.583, 6.984, 5.414], [2.973, 9.179, 6.545], [9.107, 4.083, 12.057], [1.333, 9.26, 6.502], [5.412, 1.902, 7.719], [0.111, 2.49, 10.237], [9.041, 8.372, 6.07], [3.532, 9.646, 11.94], [1.845, 1.586, 6.401], [8.901, 9.596, 12.165], [5.596, 4.886, 7.445], [4.736, 2.845, 11.701], [6.431, 9.73, 9.435], [3.397, 1.702, 5.991], [10.193, 0.702, 14.736], [3.217, 5.222, 8.184], [0.969, 8.95, 8.059], [6.674, 5.241, 5.184], [6.496, 7.792, 23.39], [4.017, 9.585, 20.158], [10.452, 6.054, 23.763], [9.395, 6.152, 20.195], [7.909, 9.459, 18.336], [9.489, 2.331, 19.921], [2.394, 9.55, 23.81], [5.199, 9.541, 23.759], [2.713, 4.295, 21.986], [10.493, 4.306, 21.8], [1.35, 9.394, 19.705], [8.66, 4.404, 18.401], [2.395, 6.044, 23.804], [7.969, 0.796, 21.999], [6.495, 0.793, 23.386], [7.641, 9.546, 23.816], [8.301, 2.484, 18.096], [10.5, 0.797, 21.803], [1.099, 6.557, 18.443], [10.445, 2.557, 23.754], [2.718, 0.795, 21.995], [5.096, 9.573, 15.678], [5.25, 7.787, 21.801], [7.971, 7.8, 22.005], [2.901, 9.826, 18.384], [4.021, 6.024, 20.153], [6.598, 2.718, 19.424], [5.242, 4.292, 21.793], [2.389, 2.549, 23.805], [4.341, 0.687, 18.002], [5.489, 0.962, 19.627], [6.514, 9.661, 19.798], [0.523, 1.153, 16.6], [0.001, 7.811, 21.81], [5.037, 4.584, 17.678], [7.965, 4.301, 21.993], [3.833, 6.044, 22.276], [7.636, 2.546, 23.805], [9.083, 6.05, 22.289], [1.245, 4.298, 23.383], [1.407, 7.358, 16.622], [5.248, 0.788, 21.798], [9.261, 9.553, 20.151], [5.198, 6.037, 23.755], [5.164, 7.79, 19.62], [1.753, 2.067, 15.148], [0.112, 7.776, 19.73], [8.0, 6.224, 18.547], [5.194, 2.545, 23.752], [2.719, 6.34, 15.628], [7.076, 1.18, 14.916], [1.251, 7.8, 23.393], [1.246, 0.799, 23.388], [6.498, 5.94, 19.806], [3.834, 9.545, 22.282], [7.641, 6.043, 23.814], [9.078, 2.55, 22.28], [6.557, 7.816, 18.101], [10.451, 9.558, 23.774], [3.829, 2.546, 22.275], [4.122, 2.582, 20.172], [6.928, 0.762, 17.774], [1.622, 9.355, 16.812], [5.622, 0.818, 16.141], [6.964, 3.385, 16.525], [6.491, 4.294, 23.381], [0.095, 0.59, 19.712], [9.087, 9.55, 22.294], [2.719, 7.798, 21.998], [5.188, 4.321, 19.733], [1.551, 1.134, 18.393], [9.474, 0.43, 17.973], [8.584, 7.49, 15.639], [8.29, 8.912, 16.273], [4.936, 7.205, 12.039], [9.226, 7.867, 18.332], [8.022, 7.571, 14.256], [7.949, 6.341, 16.451], [5.418, 4.977, 15.239], [4.61, 2.759, 15.949], [5.538, 3.945, 16.368], [3.815, 8.037, 18.056], [7.405, 3.154, 13.959], [1.075, 4.745, 11.318], [3.162, 4.326, 14.616], [10.146, 7.264, 15.667], [0.153, 4.361, 19.464], [8.235, 9.964, 14.16], [9.992, 2.728, 16.962], [5.034, 7.408, 16.11], [1.186, 6.482, 10.014]]}, "structure_after_r2SCAN": {"cell_angstrom": [10.5, 10.5, 29.0], "elements": "O Si O O O O O O Si Si O O O Si O O O Si O O Si O O O Si Si O Si Si Si Si O O O O O O Si Si O Si O Si O O O O O Si Si O O O Si O O O Si O O Si O Si O O Si Si O O O O O Hf O O O Hf O O O O O O O O O Hf O Hf O O O O O O O Hf O O O O O Hf O Hf O O O Hf O Hf Hf Hf O O O Hf O Hf Hf O O O Hf Hf O Hf O Hf O O Hf O O O Hf O Hf Hf Hf O Hf O O P O O O O O O O P O Ca O Ca O Ca Ca O Ca Ca", "tags": "1100001100011111010100011011000110001000100101011100010010010101011010002121112222112222121221221112211112122222121211112112212221221111121221111111111111111111111", "positions_angstrom": [[8.88, 6.9, 11.588], [0.742, 1.252, 9.331], [7.84, 9.416, 5.652], [8.157, 5.403, 7.441], [1.144, 0.239, 5.899], [3.814, 4.537, 5.639], [7.625, 8.765, 9.955], [6.73, 0.801, 9.718], [5.002, 1.686, 6.174], [2.759, 5.348, 6.602], [5.724, 2.92, 5.428], [3.409, 1.911, 11.831], [5.12, 9.116, 10.125], [2.637, 0.462, 11.71], [5.871, 2.462, 12.746], [2.916, 7.526, 10.471], [7.448, 3.324, 8.95], [8.422, 5.383, 11.323], [1.737, 1.59, 8.021], [1.63, 0.344, 12.955], [8.158, 5.497, 5.814], [0.932, 2.723, 5.701], [3.029, 6.828, 6.02], [9.052, 5.166, 9.795], [8.768, 8.477, 11.104], [9.995, 9.21, 8.704], [10.123, 8.451, 10.12], [0.102, 3.427, 11.63], [6.322, 9.556, 6.218], [4.019, 7.942, 6.636], [8.679, 4.283, 8.492], [5.323, 5.682, 9.941], [6.883, 5.289, 11.83], [1.177, 5.092, 6.501], [6.14, 9.698, 7.836], [0.122, 8.522, 5.656], [0.207, 2.511, 12.979], [4.744, 5.787, 8.498], [5.435, 4.437, 5.883], [9.903, 0.354, 8.754], [5.327, 5.713, 11.549], [5.652, 0.36, 5.558], [0.051, 3.935, 6.278], [4.37, 4.486, 12.108], [9.838, 3.474, 7.673], [5.174, 2.872, 10.143], [8.956, 8.503, 7.692], [1.758, 0.438, 10.325], [0.862, 1.36, 13.915], [6.224, 2.223, 9.099], [4.578, 7.365, 8.072], [5.369, 8.294, 5.804], [9.338, 4.465, 5.325], [4.087, 8.354, 11.117], [8.583, 6.984, 5.414], [2.973, 9.179, 6.545], [9.073, 4.066, 12.038], [1.333, 9.26, 6.502], [5.412, 1.902, 7.719], [0.117, 2.47, 10.257], [9.041, 8.372, 6.07], [3.565, 9.662, 11.945], [1.845, 1.586, 6.401], [8.797, 9.594, 12.169], [5.596, 4.886, 7.445], [4.759, 2.847, 11.719], [6.418, 9.72, 9.431], [3.397, 1.702, 5.991], [10.28, 0.527, 14.806], [3.217, 5.222, 8.184], [0.969, 8.95, 8.059], [6.674, 5.241, 5.184], [6.628, 7.68, 23.41], [4.145, 9.456, 20.16], [10.585, 5.942, 23.784], [9.524, 6.029, 20.216], [8.045, 9.344, 18.352], [9.603, 2.221, 19.945], [2.527, 9.438, 23.831], [5.332, 9.429, 23.78], [2.845, 4.182, 22.007], [10.626, 4.194, 21.82], [1.461, 9.303, 19.726], [8.807, 4.291, 18.418], [2.527, 5.932, 23.825], [8.101, 0.684, 22.019], [6.627, 0.681, 23.407], [7.773, 9.434, 23.837], [8.461, 2.38, 18.102], [10.632, 0.685, 21.823], [1.29, 6.464, 18.563], [10.577, 2.445, 23.774], [2.851, 0.683, 22.016], [5.453, 9.44, 15.687], [5.382, 7.675, 21.822], [8.104, 7.688, 22.026], [3.009, 9.828, 18.447], [4.143, 5.918, 20.152], [6.732, 2.622, 19.446], [5.374, 4.18, 21.814], [2.521, 2.437, 23.826], [4.513, 0.594, 18.008], [5.651, 0.864, 19.649], [6.637, 9.543, 19.794], [0.684, 0.993, 16.623], [0.134, 7.699, 21.831], [5.21, 4.488, 17.68], [8.098, 4.189, 22.014], [3.965, 5.932, 22.297], [7.768, 2.434, 23.825], [9.216, 5.938, 22.31], [1.377, 4.186, 23.404], [1.868, 7.312, 16.819], [5.38, 0.676, 21.819], [9.379, 9.462, 20.185], [5.33, 5.925, 23.776], [5.241, 7.656, 19.619], [1.794, 2.002, 15.105], [0.234, 7.673, 19.774], [8.136, 6.099, 18.576], [5.326, 2.433, 23.773], [3.011, 6.234, 15.694], [7.228, 1.099, 14.91], [1.383, 7.688, 23.414], [1.378, 0.686, 23.408], [6.623, 5.817, 19.831], [3.967, 9.433, 22.302], [7.773, 5.931, 23.835], [9.211, 2.438, 22.3], [6.632, 7.675, 18.102], [10.583, 9.446, 23.794], [3.962, 2.434, 22.296], [4.264, 2.46, 20.187], [7.096, 0.665, 17.789], [1.809, 9.393, 16.823], [5.801, 0.727, 16.153], [7.107, 3.253, 16.538], [6.623, 4.182, 23.402], [0.207, 0.489, 19.741], [9.22, 9.438, 22.314], [2.852, 7.685, 22.019], [5.336, 4.198, 19.75], [1.69, 1.075, 18.456], [9.638, 0.279, 17.988], [8.987, 7.368, 15.741], [8.51, 8.767, 16.321], [4.953, 7.216, 12.043], [9.324, 7.749, 18.414], [8.627, 7.418, 14.291], [8.239, 6.233, 16.479], [5.617, 4.871, 15.238], [4.742, 2.68, 15.946], [5.699, 3.84, 16.368], [3.797, 7.935, 18.006], [7.559, 3.027, 13.928], [1.095, 4.638, 11.495], [3.356, 4.248, 14.617], [10.527, 7.191, 15.971], [0.304, 4.265, 19.486], [8.325, 9.788, 14.243], [10.147, 2.584, 17.003], [5.282, 7.282, 16.146], [1.09, 6.504, 10.36]]}, "run_times": ["melt and quench of 2 cells with the learned potential PET-MAD, 64 runs (163 atoms): 2,156 to 5,299 s each on 4 vCPUs (AMD EPYC, Intel Xeon).", "r²SCAN relaxation, 128 runs (163 atoms): 114 to 1,486 s each on 16 vCPUs (AMD EPYC, Intel Xeon).", "HSE06 single point, 4 runs (163 atoms): 415 to 686 s each on 16 vCPUs (AMD EPYC, Intel Xeon)."]}